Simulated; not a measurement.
{"formula": "Cu2GaRuO4", "space_group": "P-3m1", "property": "electric field gradients and quadrupole couplings", "method": {"name": "r²SCAN", "program": "dft", "known_error": "In our tests on 74 crystals, none a known magnet or with a U, 83 quadrupole couplings lay typically 10% from the measured ones, but small ones can be far off, and in four salts with nearly degenerate d orbitals Fe's Mössbauer splittings were mostly 1.6 to 3 times too large."}, "notes": ["The gradients are for atoms at rest. Vzz is the tensor's principal value of largest size. A coupling is the size of eQVzz/h, for the isotope's tabulated quadrupole moment Q (Stone, IAEA, INDC(NDS)-0833, 2021). A site's number counts its element's sites in the structure's order.", "The remaining notes are on the crystal's structure and ground state.", "r²SCAN binds monovalent Cu in oxides too weakly against divalent Cu and the metal, by about 0.1 eV for each Cu atom in our test against measurement. So it makes Cu₂O unstable against CuO and Cu, though the real one is stable.", "r²SCAN can choose the wrong magnetic order, or give one to a crystal that really has none."], "caution": "The crystal's structure or ground state is in some doubt; see the notes after the results.", "structure": {"cell": {"a": 2.982, "c": 11.625}, "sites": [["Cu", "2d", "1/3", "2/3", 0.246], ["Ga", "1a", 0, 0, 0], ["Ru", "1b", 0, 0, 0.5], ["O", "2d", "1/3", "2/3", 0.0864], ["O", "2d", "1/3", "2/3", 0.4036]], "relaxed_in": "r²SCAN", "starting_structure": "a calculated one from the Open Quantum Materials Database"}, "values": {"sites": {"Cu": {"Vzz_1e21_V_per_m2": -8.1, "asymmetry": 0.01, "Vzz_axis": "along c (towards a neighbouring O)", "isotope": "63Cu", "quadrupole_coupling_size_MHz": 43.1, "highest_NQR_line_MHz": 21.5}, "Ga": {"Vzz_1e21_V_per_m2": 3.89, "asymmetry": 0.65, "isotope": "69Ga", "quadrupole_coupling_size_MHz": 16.1, "highest_NQR_line_MHz": 8.57}, "Ru": {"Vzz_1e21_V_per_m2": 10.9, "asymmetry": 0.06, "isotope": "101Ru", "quadrupole_coupling_size_MHz": 122, "highest_NQR_line_MHz": 36.5}, "O1": {"Vzz_1e21_V_per_m2": 2.15, "asymmetry": 0.54, "isotope": "17O", "quadrupole_coupling_size_MHz": 1.33, "highest_NQR_line_MHz": 0.38}, "O2": {"Vzz_1e21_V_per_m2": 2.29, "asymmetry": 0.28, "isotope": "17O", "quadrupole_coupling_size_MHz": 1.42, "highest_NQR_line_MHz": 0.419}}}, "ground_state": {"method": "r²SCAN", "program": "dft", "energy_above_hull_meV_per_atom": 69, "magnetic_order": "ferromagnetic", "kind_of_order_is_decided_in_this_method": false}, "notes_on_the_results": {"notes": ["Among the atoms of Cu, Vzz lies along 2 different directions.", "By Löwdin's projections, Cu's d orbitals hold 9.64 electrons, and dxy + dx²−y² − (dxz + dyz)/2 − dz² is +0.30, with z along the axis of Vzz. These counts move charge from anions to cations, so they compare only between sites with like neighbours, and to about 0.03 electron. A positive imbalance makes Vzz more positive, but uneven p orbitals, which aren't counted, often outweigh it.", "The gradients are those of the magnetic state, whose order, uneven filling of the orbitals or slight distortion can give a site a gradient or an asymmetry that the structure's symmetry forbids. Where it makes a site's atoms differ, the largest is given. Vzz runs from −8.10 to −7.11 at Cu, from +1.71 to +2.15 at O1 and from +1.90 to +2.29 at O2. An NQR line leaves out the hyperfine field of that order, which would split it.", "The remaining notes are on the crystal's structure and ground state.", "A distortion to a lower symmetry strains the crystal by up to 2.3% and shifts atoms by up to 0.07 Å, which is averaged out in the structure that is given.", "Without a U, the gap in r²SCAN of a compound with moments on an open d shell can be several times too narrow.", "The ground state leaves out spin–orbit coupling, which is strong on Ru, and can change or remove the moments, and with them the order and any gap."]}, "run_times": {"this_property": ["r²SCAN single point with electric field gradients (32 atoms, 576 k-points, spin-polarised): 21 min on 16 vCPUs (Intel Xeon).", "r²SCAN single point (32 atoms, 576 k-points, spin-polarised): 13 min on 16 vCPUs (Intel Xeon).", "Together these used 9.1 vCPU-hours."]}}